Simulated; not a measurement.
{"formula": "NbNiCuAl", "space_group": "F-43m", "property": "relaxed structure and formation energy", "method": {"name": "r²SCAN", "program": "dft", "known_error": "On alloys and other crystals with few anions or none in our tests, it missed measured formation enthalpies by 0.05 eV per atom and volumes by 1.5% on average. Its competing phases and elements may have used any of our builds. Put on one zero, their energies agreed within 0.13 meV per atom in nine of ten, but about one magnetic run in fifty ended in another state."}, "notes": ["A learned potential took the relaxation's first steps, and DFT finished it. No distortion of lower symmetry was looked for, except any that an order of spins or orbitals brings, so the crystal may be unstable against one.", "The hull is built from a list of measured and predicted phases of these elements, in the same method. Most of those were relaxed by a learned potential and then loosely by DFT, which in a few left the potential's cell as it was.", "In our tests the cohesive energies of 22 transition metals missed by 0.4 eV per atom on average, and a compound carries its elements' errors in proportion.", "The states at the Fermi level are averaged over about 0.1 eV.", "The formation energy is relative to bcc Nb, ferromagnetic fcc Ni, fcc Cu and fcc Al.", "Our list of phases has no other structure of this formula, so none was compared."], "values": {"formation_energy_eV_per_atom": -0.297, "energy_above_hull_meV_per_atom": 76, "cohesive_energy_eV_per_atom": 4.94, "band_gap_eV": 0.0, "states_at_fermi_level_per_eV_per_atom": 0.54, "unenhanced_sommerfeld_coefficient_mJ_per_K2_per_mol_of_atoms": 1.27, "density_g_per_cm3": 7.43, "volume_Å3_per_atom": 13.52, "magnetic_order": "none", "dimensions_of_bonding": 3, "is_polar": false, "nearest_neighbours_Å": {"Nb–Cu": 2.6, "Nb–Ni": 2.6, "Ni–Al": 2.6}, "neighbours": {"Nb": "4 Ni at 2.60 Å, 4 Cu at 2.60 Å and 6 Al at 3.00 Å", "Ni": "4 Al at 2.60 Å, 4 Nb at 2.60 Å and 6 Cu at 3.00 Å", "Cu": "4 Nb at 2.60 Å, 4 Al at 2.60 Å and 6 Ni at 3.00 Å", "Al": "4 Ni at 2.60 Å, 4 Cu at 2.60 Å and 6 Nb at 3.00 Å"}, "lowest_mixture_of_other_formulas": [{"formula": "NbNiAl", "space_group": "Imma", "share_of_atoms": 0.75, "formation_energy_eV_per_atom": -0.497, "structure_is_from": "Alexandria"}, {"formula": "Cu", "share_of_atoms": 0.25}], "energy_above_that_mixture_meV_per_atom": 76}, "structure": {"cell": {"a": 6.004}, "sites": [["Nb", "4a", 0, 0, 0], ["Ni", "4c", 0.25, 0.25, 0.25], ["Cu", "4d", 0.75, 0.75, 0.75], ["Al", "4b", 0.5, 0.5, 0.5]], "relaxed_in": "r²SCAN", "before_relaxation": {"source": "a calculated one from the Open Quantum Materials Database", "space_group": "F-43m", "cell": {"a": 6.043}, "sites": [["Nb", "4a", 0, 0, 0], ["Ni", "4c", 0.25, 0.25, 0.25], ["Cu", "4d", 0.75, 0.75, 0.75], ["Al", "4b", 0.5, 0.5, 0.5]]}}, "notes_on_the_results": {"notes": ["No lower state came from starting with parallel or opposed spins."]}, "run_times": {"relaxation_and_ground_state": ["The learned potential PET-OMat, first guess at the structure, which DFT may not use (4 atoms): 11 s on 4 vCPUs (AMD EPYC).", "r²SCAN single point, 8 runs: from 5 s (4 atoms, 9×9×9 k-mesh, light settings) to 18 s (8 atoms, 432 k-points, spin-polarised, light settings) on 4 vCPUs (Intel Xeon), summing to 73 s.", "r²SCAN relaxation, 2 runs (4 atoms): 10 s (9×9×9 k-mesh, 5 steps) and 15 s (16×16×16 k-mesh, 2 steps) on 4 vCPUs (Intel Xeon).", "r²SCAN single point with band energies (4 atoms, 9×9×9 k-mesh, bands at 145 k-points): 8 s on 4 vCPUs (Intel Xeon).", "Together these used 7.8 vCPU-minutes."]}}